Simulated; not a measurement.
{"material": "HfO2 with Be on 6.25% of the cation sites and compensating vacancies on 3.12% of the O sites, stress-free", "wanted": "its permittivity, stiffness and piezoelectric constants", "series": ["HfO2 with 2 X on cation sites and 2 anion vacancies, in a cell of 32 formula units, stress-free: the element X changes", "Fluorite oxides with 2 Be on cation sites and 2 anion vacancies, in a cell of 32 formula units, stress-free: the host changes", "HfO2 with n Be on cation sites and n anion vacancies, in a cell of 32 formula units, stress-free: the number n changes"], "method": "Plane-wave PAW DFT in our DFT code, at 0 K, in a neutral periodic cell of 32 formula units, Hf30Be2O62, with a smooth cutoff centred at 570 eV (510 in HSE06). Structures were searched with the learned potential PET-MAD, and relaxed on the forces of r²SCAN+rVV10. The cations are in one fixed quasi-random arrangement. Vacancies and guest anions are on the lowest sites that a search of each stress-free phase found. The search for the tetragonal phase leans against forms in which Hf and Zr lose their eighth bond, so such a form can lie lower. The cell's edges are relaxed and its angles held, but for the monoclinic one. Values in r²SCAN, PBEsol, LDA and HSE06 are each relaxed again in that functional, on its own lattice. Gaps are between the last filled and the first empty level on four k-points that include Γ, after a search for lower electronic states. Optical permittivities and Born charges are by perturbation theory, on k-points that our DFT code refines. The ions' harmonic response, the stiffness and the Berry phases are by finite differences on the k-point (¼, ¼, ¼), and in HSE06 on those four points.", "definitions": "Permittivities are relative and at fixed strain, stiffnesses are at fixed field, and piezoelectric constants are the proper ones. All are those of one domain, with no part from moving walls, hopping defects or a change of phase. Axes 1, 2 and 3 are x, y and z, which lie along or near each cell's a, b and c. In the polar phase a is the long axis, and c points along the polarisation as counted from the fluorite structure. The tetragonal phase has a cell like the fluorite's, and its fourfold axis is that of its largest shift, which is usually a. d33f is along c, with the plane across it clamped. A mean is a third of the trace. The effective polar frequency is that at which one vibration with all the Born charges' strength would give the ions' part of the permittivity. The shifts are means along axis 3, for a field or a strain along it, and linearity is tested only there. Coordinations are Hoppe's effective ones.", "known_errors": ["Mean errors of r²SCAN+rVV10 against measurements at room temperature, with marks that were set beforehand: monoclinic and polar fluorites' static permittivity, 17% on 4 values (mark 25%); bulk yttria-stabilised zirconia's static permittivity, 21% on 4 values (mark 20%) and 44% on 1 change with doping, which misses; doped tetragonal and cubic films' static permittivity, 41% on 6 values (mark 25%), which misses; yttria-stabilised zirconia's optical permittivity, 9% on 1 value (mark 10%).", "For HfO2 and its alloys alone, the sizes were off by these amounts: static permittivity −31 to +145% (8 values).", "For ZrO2 and its alloys alone, the sizes were off by these amounts: static permittivity −11 to +27% (6 values); optical permittivity +9% (1 value).", "Laboratories differ by up to about half on these permittivities. Stiffnesses, piezoelectric constants, strained films and uncompensated vacancies weren't checked against measurements.", "Against denser k-meshes, in one or two doped cells, the semilocal permittivities, stiffnesses and e33 moved by 0.2% at most, and the shears' e by under 2%, but the one k-point splits tetragonal HfO2's two equal principal values by up to 6%.", "In 16 polar cells VASP, along our DFT code's patterns of shifts, differed on average by 2.9% in the ions' part of ε33, 3.7% in e33 and 0.6% in C33.", "In 3 doped hafnias, the standard deviation between two or three quasi-random arrangements was 0 to 2% in the monoclinic phase's mean static permittivity, 1 to 5% in the polar one's, 18 to 39% in the tetragonal one's and 7 to 43% in e33.", "In 5 doped zirconias, the standard deviation between two or three quasi-random arrangements was 0 to 1% in the monoclinic phase's mean static permittivity, 1 to 10% in the polar one's, 2 to 7% in the tetragonal one's and 3 to 32% in e33."], "doubts": ["Some of these results are doubtful; see the notes after them."], "phases": {"polar orthorhombic (Pca2₁)": {"mean_static_permittivity": {"r²SCAN+rVV10": 21.0, "r²SCAN": 21.7, "PBEsol": 22.2, "LDA": 21.1, "HSE06": 21.1}, "static_permittivity_11_22_33": {"r²SCAN+rVV10": [18.3, 22.1, 22.5], "r²SCAN": [18.7, 23.0, 23.3], "PBEsol": [19.4, 23.8, 23.5], "LDA": [18.5, 22.6, 22.3], "HSE06": [18.1, 22.3, 22.9]}, "mean_optical_permittivity": {"r²SCAN+rVV10": 4.57, "r²SCAN": 4.55, "PBEsol": 4.95, "LDA": 4.98, "HSE06": 4.27}, "e33_C_per_m2": {"r²SCAN+rVV10": -1.17, "r²SCAN": -1.1, "PBEsol": -1.1, "LDA": -1.19, "HSE06": -1.11}, "e31_C_per_m2": {"r²SCAN+rVV10": -1.31, "r²SCAN": -1.64, "PBEsol": -1.3, "LDA": -0.97, "HSE06": -1.71}, "e32_C_per_m2": {"r²SCAN+rVV10": -1.23, "r²SCAN": -1.25, "PBEsol": -1.16, "LDA": -1.11, "HSE06": -1.23}, "e15_C_per_m2": {"r²SCAN+rVV10": -0.01, "r²SCAN": -0.08, "PBEsol": -0.03, "LDA": 0.05, "HSE06": -0.11}, "e24_C_per_m2": {"r²SCAN+rVV10": 0.71, "r²SCAN": 0.69, "PBEsol": 0.75, "LDA": 0.81, "HSE06": 0.64}, "d33_pm_per_V": {"r²SCAN+rVV10": -1.7, "r²SCAN": -1.2, "PBEsol": -1.6, "LDA": -2.0, "HSE06": -1.3}, "d31_pm_per_V": {"r²SCAN+rVV10": -2.5, "r²SCAN": -4.1, "PBEsol": -2.8, "LDA": -1.3, "HSE06": -4.5}, "d32_pm_per_V": {"r²SCAN+rVV10": -1.8, "r²SCAN": -1.6, "PBEsol": -1.7, "LDA": -1.7, "HSE06": -1.4}, "d15_pm_per_V": {"r²SCAN+rVV10": 0.1, "r²SCAN": -1.1, "PBEsol": -0.3, "LDA": 0.8, "HSE06": -1.6}, "d24_pm_per_V": {"r²SCAN+rVV10": 8.8, "r²SCAN": 8.9, "PBEsol": 10.2, "LDA": 10.3, "HSE06": 8.2}, "d33f_pm_per_V": {"r²SCAN+rVV10": -3.01, "r²SCAN": -2.83, "PBEsol": -2.96, "LDA": -3.05, "HSE06": -2.86}, "C11_C22_C33_GPa": {"r²SCAN+rVV10": [347, 381, 387], "r²SCAN": [323, 376, 385], "PBEsol": [330, 363, 369], "LDA": [365, 384, 387], "HSE06": [314, 379, 387]}, "C23_C13_C12_GPa": {"r²SCAN+rVV10": [129, 111, 136], "r²SCAN": [126, 101, 124], "PBEsol": [125, 109, 130], "LDA": [135, 125, 148], "HSE06": [125, 95, 119]}, "C44_C55_C66_GPa": {"r²SCAN+rVV10": [82, 74, 109], "r²SCAN": [81, 68, 103], "PBEsol": [76, 69, 101], "LDA": [80, 77, 111], "HSE06": [82, 65, 101]}, "Hill_bulk_and_shear_moduli_GPa": {"r²SCAN+rVV10": [207, 100], "r²SCAN": [198, 96], "PBEsol": [198, 93], "LDA": [217, 100], "HSE06": [194, 96]}, "gap_eV": {"r²SCAN+rVV10": 4.58, "r²SCAN": 4.63, "PBEsol": 4.06, "LDA": 4.02, "HSE06": 5.81}, "lattice_constants_A": {"r²SCAN+rVV10": [5.21, 5.029, 5.047], "r²SCAN": [5.228, 5.041, 5.062], "PBEsol": [5.208, 5.03, 5.047], "LDA": [5.158, 4.989, 5.004], "HSE06": [5.228, 5.045, 5.065]}, "what_explains_them_in_r²SCAN+rVV10": {"volume_per_cation_site_A3": 33.06, "density_g_per_cm3": 9.991, "by_element": {"Be": {"coordination": 3.4, "bond_A": 1.632, "bader_charge_e": 1.76, "mean_born_charge_e": 2.02, "shift_against_O_pm_per_MV_per_cm": 0.27, "shift_against_O_pm_per_percent_of_strain": -0.95}, "Hf": {"coordination": 6.5, "bond_A": 2.12, "bader_charge_e": 2.73, "mean_born_charge_e": 5.14, "shift_against_O_pm_per_MV_per_cm": 0.77, "shift_against_O_pm_per_percent_of_strain": -0.91}, "O": {"coordination": 3.1, "bond_A": 2.073, "bader_charge_e": -1.38, "mean_born_charge_e": -2.55}}, "largest_shear_stress_that_the_held_shape_leaves_GPa": 1.7, "anions'_mean_polar_shift_A": 0.22, "vacancies'_and_guest_anions'_sites": [{"what": "anion vacancy", "bonded_sites": ["Be", "Hf", "Hf"], "nearest_dopant_A": 2.0, "nearest_vacancy_A": 5.1}, {"what": "anion vacancy", "bonded_sites": ["Be", "Hf", "Hf", "Hf"], "nearest_dopant_A": 2.1, "nearest_vacancy_A": 5.1}], "effective_polar_frequency_per_cm": 305, "ions'_part_of_the_permittivity_33": {"linear": 17.9, "between fields of ±1 MV/cm": 18.0}, "with_the_ions_clamped": {"e33_C_per_m2": 0.54, "C33_GPa": 450}, "ions'_part_of_e33_C_per_m2": {"linear": -1.71, "between strains of ±0.5%": -1.71}}}, "tetragonal (P4₂/nmc)": {"mean_static_permittivity": {"r²SCAN+rVV10": 31.1, "r²SCAN": 31.7, "PBEsol": 34.8, "LDA": 29.2, "HSE06": 31.0}, "static_permittivity's_principal_values": {"r²SCAN+rVV10": [20.9, 28.9, 43.4], "r²SCAN": [21.6, 29.6, 44.0], "PBEsol": [22.1, 32.1, 50.3], "LDA": [21.2, 28.7, 37.7], "HSE06": [21.3, 28.5, 43.3]}, "mean_optical_permittivity": {"r²SCAN+rVV10": 4.59, "r²SCAN": 4.57, "PBEsol": 4.98, "LDA": 5.0, "HSE06": 4.29}, "Hill_bulk_and_shear_moduli_GPa": {"r²SCAN+rVV10": [206, 75]}, "gap_eV": {"r²SCAN+rVV10": 4.6, "r²SCAN": 4.63, "PBEsol": 4.07, "LDA": 4.02, "HSE06": 5.82}, "lattice_constants_A": {"r²SCAN+rVV10": [5.14, 5.052, 5.057], "r²SCAN": [5.158, 5.066, 5.071], "PBEsol": [5.135, 5.053, 5.056], "LDA": [5.082, 5.022, 5.002], "HSE06": [5.155, 5.069, 5.07]}, "share_of_Hf_and_Zr_with_eight_bonds_of_those_that_vacancies_allow": {"r²SCAN+rVV10": 0.53, "r²SCAN": 0.44, "PBEsol": 0.53, "LDA": 0.49, "HSE06": 0.44}, "what_explains_them_in_r²SCAN+rVV10": {"volume_per_cation_site_A3": 32.83, "density_g_per_cm3": 10.06, "by_element": {"Be": {"coordination": 3.4, "bond_A": 1.611, "bader_charge_e": 1.76, "mean_born_charge_e": 1.99, "shift_against_O_pm_per_MV_per_cm": 0.82}, "Hf": {"coordination": 6.5, "bond_A": 2.126, "bader_charge_e": 2.73, "mean_born_charge_e": 5.16, "shift_against_O_pm_per_MV_per_cm": 1.31}, "O": {"coordination": 3.1, "bond_A": 2.078, "bader_charge_e": -1.38, "mean_born_charge_e": -2.56}}, "largest_shear_stress_that_the_held_shape_leaves_GPa": 1.2, "anions'_mean_tetragonal_shift_along_a_b_c_A": [0.26, 0.04, 0.05], "vacancies'_and_guest_anions'_sites": [{"what": "anion vacancy", "bonded_sites": ["Be", "Hf", "Hf", "Hf"], "nearest_dopant_A": 2.1, "nearest_vacancy_A": 3.2}, {"what": "anion vacancy", "bonded_sites": ["Be", "Hf", "Hf", "Hf"], "nearest_dopant_A": 2.1, "nearest_vacancy_A": 3.2}], "effective_polar_frequency_per_cm": 240, "ions'_part_of_the_permittivity_33": {"linear": 30.5, "between fields of ±1 MV/cm": 31.3}}}, "monoclinic (P2₁/c)": {"mean_static_permittivity": {"r²SCAN+rVV10": 16.0, "r²SCAN": 16.3, "PBEsol": 16.9, "LDA": 16.1, "HSE06": 15.7}, "static_permittivity's_principal_values": {"r²SCAN+rVV10": [13.7, 16.4, 17.7], "r²SCAN": [14.0, 16.8, 18.1], "PBEsol": [14.5, 17.3, 18.8], "LDA": [13.8, 16.6, 17.9], "HSE06": [13.7, 16.1, 17.3]}, "mean_optical_permittivity": {"r²SCAN+rVV10": 4.41, "r²SCAN": 4.38, "PBEsol": 4.76, "LDA": 4.79, "HSE06": 4.11}, "Hill_bulk_and_shear_moduli_GPa": {"r²SCAN+rVV10": [200, 94]}, "gap_eV": {"r²SCAN+rVV10": 4.31, "r²SCAN": 4.4, "PBEsol": 3.9, "LDA": 3.83, "HSE06": 5.54}, "lattice_constants_A": {"r²SCAN+rVV10": [5.295, 5.11, 5.137], "r²SCAN": [5.314, 5.126, 5.145], "PBEsol": [5.293, 5.109, 5.139], "LDA": [5.242, 5.063, 5.101], "HSE06": [5.317, 5.137, 5.143]}, "what_explains_them_in_r²SCAN+rVV10": {"angles_deg": [90.0, 90.0, 99.6], "volume_per_cation_site_A3": 34.26, "density_g_per_cm3": 9.641, "by_element": {"Be": {"coordination": 3.0, "bond_A": 1.561, "bader_charge_e": 1.76, "mean_born_charge_e": 1.99, "shift_against_O_pm_per_MV_per_cm": 0.33}, "Hf": {"coordination": 6.6, "bond_A": 2.119, "bader_charge_e": 2.72, "mean_born_charge_e": 5.05, "shift_against_O_pm_per_MV_per_cm": 0.47}, "O": {"coordination": 3.1, "bond_A": 2.067, "bader_charge_e": -1.37, "mean_born_charge_e": -2.51}}, "largest_shear_stress_that_the_held_shape_leaves_GPa": 0.4, "vacancies'_and_guest_anions'_sites": [{"what": "anion vacancy", "bonded_sites": ["Be", "Hf", "Hf"], "nearest_dopant_A": 2.1, "nearest_vacancy_A": 2.8}, {"what": "anion vacancy", "bonded_sites": ["Be", "Hf", "Hf"], "nearest_dopant_A": 2.0, "nearest_vacancy_A": 2.8}], "effective_polar_frequency_per_cm": 356, "ions'_part_of_the_permittivity_33": {"linear": 12.0, "between fields of ±1 MV/cm": 12.0}}}}, "changes": {"from": "HfO2, stress-free", "the polar phase's mean static permittivity": {"r²SCAN+rVV10": 0.1, "r²SCAN": 0.1, "PBEsol": -0.1, "LDA": 0.0, "HSE06": 0.3, "methods_agree_on_the_sign": "too close to tell"}, "the polar phase's e33, in C/m²": {"r²SCAN+rVV10": 0.23, "r²SCAN": 0.17, "PBEsol": 0.24, "LDA": 0.28, "HSE06": 0.19, "methods_agree_on_the_sign": "yes"}, "the polar phase's d33 with its plane clamped, in pm/V": {"r²SCAN+rVV10": 0.41, "r²SCAN": 0.27, "PBEsol": 0.46, "LDA": 0.59, "HSE06": 0.25, "methods_agree_on_the_sign": "yes"}, "the tetragonal phase's mean static permittivity": {"r²SCAN+rVV10": -48.5, "r²SCAN": -90.4, "PBEsol": -50.6, "LDA": -27.0, "HSE06": -50.3, "methods_agree_on_the_sign": "yes"}, "the monoclinic phase's mean static permittivity": {"r²SCAN+rVV10": -1.3, "r²SCAN": -1.3, "PBEsol": -1.3, "LDA": -1.4, "HSE06": -1.3, "methods_agree_on_the_sign": "yes"}}, "r²SCAN+rVV10_structure_of_the_polar_phase": {"cell_A": [[10.42, 0.0, 0.0], [0.0, 10.057, 0.0], [0.0, 0.0, 10.095]], "fractional_positions": {"Be": "0.9526 0.0906 0.9915; 0.7994 0.4779 0.6877", "Hf": "0.9871 0.9884 0.5071; 0.9774 0.7111 0.7356; 0.0176 0.7584 0.2454; 0.9723 0.4787 0.9977; 0.9901 0.4864 0.4939; 0.0156 0.2525 0.7561; 0.0172 0.2515 0.2482; 0.7755 0.9833 0.7616; 0.7734 0.9907 0.2495; 0.7401 0.7601 0.0196; 0.7349 0.7626 0.5037; 0.7666 0.4901 0.2564; 0.7293 0.2584 0.0051; 0.7410 0.2583 0.5102; 0.4831 0.9908 0.9992; 0.4932 0.9988 0.4960; 0.4938 0.7641 0.7418; 0.5154 0.7571 0.2525; 0.4866 0.4850 0.0099; 0.4936 0.4929 0.5092; 0.5247 0.2621 0.7562; 0.5197 0.2559 0.2587; 0.2668 0.0068 0.7366; 0.2656 0.9859 0.2460; 0.2320 0.7433 0.0048; 0.2332 0.7608 0.5025; 0.2657 0.4928 0.7565; 0.2671 0.4876 0.2559; 0.2332 0.2565 0.0052; 0.2360 0.2604 0.4996", "O": "0.8516 0.8156 0.8634; 0.8826 0.8547 0.6244; 0.8694 0.8575 0.3811; 0.8723 0.8402 0.1372; 0.8954 0.5506 0.8141; 0.8320 0.6003 0.5849; 0.9340 0.5891 0.3219; 0.8118 0.5817 0.0718; 0.8844 0.3116 0.8939; 0.8918 0.3594 0.6280; 0.8684 0.3548 0.3801; 0.8799 0.3542 0.1342; 0.9455 0.0685 0.8351; 0.8260 0.0936 0.5904; 0.9343 0.0911 0.3313; 0.8237 0.0897 0.0728; 0.6055 0.8585 0.8791; 0.6338 0.8987 0.6302; 0.6191 0.8908 0.3775; 0.6318 0.8987 0.1282; 0.5775 0.6576 0.5916; 0.6826 0.6565 0.3320; 0.5721 0.6531 0.0789; 0.6103 0.3834 0.8910; 0.6561 0.4006 0.6403; 0.6207 0.3926 0.3867; 0.6314 0.3913 0.1375; 0.6813 0.1435 0.8331; 0.5710 0.1670 0.5735; 0.6848 0.1552 0.3306; 0.5667 0.1537 0.0800; 0.3347 0.8641 0.8688; 0.3839 0.8668 0.6172; 0.3676 0.8533 0.3728; 0.3895 0.8500 0.1192; 0.4309 0.6006 0.8378; 0.3276 0.6045 0.5888; 0.4353 0.5894 0.3316; 0.3180 0.5861 0.0807; 0.3641 0.3580 0.8796; 0.3919 0.3640 0.6330; 0.3714 0.3559 0.3828; 0.3837 0.3504 0.1321; 0.4378 0.0891 0.8187; 0.3257 0.0974 0.5669; 0.4349 0.0865 0.3198; 0.3179 0.0871 0.0708; 0.1312 0.8905 0.6406; 0.1185 0.8944 0.3791; 0.1446 0.8753 0.1255; 0.1564 0.6634 0.8243; 0.0718 0.6538 0.5649; 0.1847 0.6546 0.3271; 0.0623 0.6479 0.0708; 0.1177 0.3963 0.8740; 0.1409 0.3952 0.6252; 0.1193 0.3886 0.3745; 0.1339 0.3907 0.1274; 0.1848 0.1597 0.8258; 0.0757 0.1549 0.5767; 0.1868 0.1573 0.3198; 0.0634 0.1579 0.0688"}}, "notes_on_the_results": {"doubts": ["In every method the tetragonal cell has distorted with the cell's own period, and only 44 to 53% of the Hf and Zr that could have eight bonds keep them. That can halve its permittivity."]}, "run_times": ["one phase's search with PET-MAD, and its r²SCAN+rVV10 relaxations in our DFT code, 6 runs (94 atoms): 943 to 3,230 s each on 8 vCPUs (AMD EPYC).", "r²SCAN+rVV10 relaxations and responses to fields and strains, for 3 phases, in our DFT code (94 atoms): 4,398 s on 16 vCPUs (AMD EPYC).", "the phases relaxed again in r²SCAN, in our DFT code, with steps from PET-MAD (94 atoms): 222 s on 8 vCPUs (AMD EPYC).", "r²SCAN relaxations and responses to fields and strains, for 3 phases, in our DFT code (94 atoms): 2,357 s on 16 vCPUs (AMD EPYC).", "the phases relaxed again in PBEsol, in our DFT code, with steps from PET-MAD (94 atoms): 146 s on 8 vCPUs (AMD EPYC).", "PBEsol relaxations and responses to fields and strains, for 3 phases, in our DFT code (94 atoms): 1,922 s on 16 vCPUs (AMD EPYC).", "the phases relaxed again in LDA, in our DFT code, with steps from PET-MAD (94 atoms): 195 s on 8 vCPUs (AMD EPYC).", "LDA relaxations and responses to fields and strains, for 3 phases, in our DFT code (94 atoms): 1,590 s on 16 vCPUs (AMD EPYC).", "HSE06 relaxations and responses to fields and strains, for 3 phases, in our DFT code (94 atoms): 508 s on one H200."]}